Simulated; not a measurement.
{"material": "amorphous SiO₂/largely crystalline HfO₂ with an oxide layer of 75% Sr and 25% Ba", "family": "dipole layers between amorphous silica and largely crystalline hafnia", "design": {"dopant": "Ba", "codopant": "Sr", "share": 75}, "added_cations_1e14_per_cm2": {"Ba": 1.81, "Sr": 5.44}, "method": "Learned potentials made this structure. NEP89 quenched the two films, and PET-MAD relaxed them, and then, with every mass set to 25 u, melted the middle of the stack at 5000 K, held it at 3200 K for 4.5 ps, cooled it to 1400 K in 9 ps and then to 100 K, and relaxed it. r²SCAN at 500 eV (PAW, Γ point, dipole correction) then relaxed it for up to 12 steps, towards 0.12 eV/Å. Atoms tagged 0 stayed where the potentials put them, and those tagged 2 moved as one body. The undoped stacks' and crystalline oxides' values were calculated beforehand in the DFT code, with the same PAW files. A threshold shift is the vacuum step of a blank, which is the same stack with a layer of HfO₂, less this stack's.", "check_against_measurements": "This method missed its check: for six elements, differences between mean shifts were 0.32 V off, where 0.25 was allowed and predicting no change gives 0.44. That supports a large change's direction, and not its size. The other quantities are unchecked. No measured shift was compared for Ba. Measured with Sr alone, in other stacks: the most negative of five caps of unknown dose (Kirsch et al., Applied Physics Letters, 2008), whose shifts were 0.25 to 0.6 V in size (Sivasubramani et al., VLSI Symposium 2007).", "limits": "There is no silicon channel, gate metal or fixed charge, and the layer was put at the interface by hand. The potentials have no explicit long-range electrostatics. PET-MAD's energies favour large dipoles more than r²SCAN's do, so it probably exaggerates differences between layers. The slab's free faces can set its gap. The melt's height is fixed by an assumed volume for each oxide, which the added thickness mostly repeats.", "note": "This is one small glass. Its step scatters from glass to glass by 0.6 to 1.2 V, depending on the layer, so only the mean of many is a prediction. A state's shares are as the DFT code divides it among the atoms, and another division would give other shares.", "zero_of_the_shifts": "The blank only adds HfO₂ to HfO₂, which should shift nothing, yet its vacuum step lies 0.26 ± 0.05 V from that of the stack with no layer, for an unknown cause. So the zero of these shifts is unsure by about that much, and those from the blank were mostly more negative than the measured ones.", "threshold_shift_of_all_cells_V": {"mean": -1.08, "standard_error": 0.088, "cells": 127, "mean_from_the_stack_with_no_layer": -0.823}, "r2SCAN": {"vacuum_step_hafnia_less_silica_eV": -1.025, "slab_gap_eV": 3.818, "highest_filled_state_shares": {"Si": 0.03, "O": 0.95, "Hf": 0.0, "Sr": 0.02, "Ba": 0.0}, "lowest_empty_state_shares": {"Si": 0.12, "O": 0.63, "Hf": 0.02, "Sr": 0.15, "Ba": 0.07}, "threshold_shift_V": 0.174, "largest_force_left_eV_per_angstrom": 0.046, "dopants": {"Ba": {"effective_coordination_number": 4.28, "oxygen_bond_angstrom": 2.644, "share_of_its_oxygens_on_Si": 0.56, "share_of_its_oxygens_on_Hf": 0.44}, "Sr": {"effective_coordination_number": 4.69, "oxygen_bond_angstrom": 2.507, "share_of_its_oxygens_on_Si": 0.62, "share_of_its_oxygens_on_Hf": 0.38}}, "Si_O_Si_bridges": 42, "oxygens_on_one_Si": 12, "O_O_bonds": 0}, "structure_from_the_learned_potentials": {"cell_angstrom": [10.5, 10.5, 29.0], "elements": "Si O Si O O O O O O Si O O O O Si Si O Si O Si O O O O Si O Si Si O O Si O O Si Si Si O O O Si O Si O O O Si Si Si Si O O O O O O O O O O O Si Si O O Si O O Si O O O O O O O Hf Hf O O Hf O O O Hf O O Hf O Hf O O Hf O Hf O O Hf Hf O O Hf O O Hf O O O O Hf Hf Hf O O O O O Hf O Hf O O O O O O O O Hf Hf O O O Hf Hf Hf O O O O O O Hf Hf O Sr Sr Sr Sr O Sr O O Ba Sr Ba O O O O O", "tags": "0001010000110101000111100111100111110110010100100001100100011101111000111121211111212121212121111122121121212222111221222221121112212212122212221111111111111111", "positions_angstrom": [[9.522, 5.212, 6.314], [1.116, 10.161, 7.524], [8.882, 2.516, 6.307], [1.798, 10.493, 12.218], [2.77, 6.05, 5.481], [10.308, 7.164, 14.988], [8.828, 3.955, 5.53], [6.67, 3.954, 8.88], [2.35, 8.626, 5.599], [1.227, 9.735, 5.934], [2.836, 8.865, 13.979], [7.33, 7.383, 15.066], [7.623, 1.512, 6.04], [4.599, 8.198, 10.031], [9.323, 7.994, 6.253], [3.316, 4.528, 9.056], [2.025, 3.406, 5.219], [4.542, 7.228, 8.764], [2.175, 1.933, 7.269], [1.918, 1.361, 11.334], [0.445, 2.134, 11.322], [0.275, 1.64, 8.891], [2.974, 2.363, 11.984], [5.944, 7.46, 7.945], [6.15, 8.318, 6.565], [4.383, 9.697, 11.989], [8.28, 8.397, 11.784], [7.986, 10.4, 9.687], [2.446, 0.806, 9.84], [8.635, 5.38, 7.681], [1.447, 2.0, 5.812], [6.413, 10.209, 10.158], [6.081, 2.439, 10.89], [7.921, 0.205, 13.924], [6.664, 8.668, 15.828], [3.43, 2.974, 13.469], [1.71, 0.561, 5.091], [4.178, 3.172, 9.336], [6.637, 8.18, 11.724], [3.375, 7.465, 6.049], [9.518, 6.581, 5.471], [9.877, 2.263, 10.063], [7.717, 8.217, 6.146], [4.452, 5.733, 9.362], [3.365, 7.484, 7.675], [2.111, 4.739, 6.195], [2.839, 9.189, 12.407], [8.258, 4.146, 8.656], [6.875, 0.624, 7.206], [3.033, 4.495, 7.49], [9.944, 7.774, 7.759], [5.156, 8.519, 16.276], [3.025, 4.539, 13.509], [5.924, 9.937, 6.658], [8.842, 2.826, 7.904], [8.6, 1.273, 10.297], [4.935, 7.755, 5.594], [0.576, 4.932, 6.693], [10.242, 9.147, 5.565], [8.756, 9.14, 10.366], [6.461, 2.586, 12.473], [5.722, 2.702, 9.333], [5.98, 1.523, 8.198], [9.182, 7.091, 11.799], [5.527, 9.137, 10.991], [9.24, 3.838, 10.012], [6.776, 6.304, 18.238], [1.67, 0.915, 8.422], [10.326, 1.927, 5.935], [8.086, 10.448, 8.051], [2.126, 4.952, 10.02], [2.238, 7.969, 11.539], [8.321, 3.391, 19.987], [2.833, 1.302, 17.959], [1.4, 4.54, 23.904], [1.38, 10.329, 18.209], [8.406, 5.984, 22.374], [7.042, 1.131, 12.919], [8.166, 8.745, 19.828], [9.953, 7.559, 19.803], [4.876, 4.886, 16.351], [8.504, 5.029, 16.294], [6.649, 2.149, 21.898], [10.148, 2.36, 19.763], [1.394, 2.096, 23.842], [1.624, 3.494, 19.675], [3.149, 3.392, 23.48], [9.959, 6.39, 18.12], [6.65, 3.399, 23.485], [2.477, 8.759, 18.56], [4.904, 9.79, 23.901], [5.106, 5.036, 18.247], [10.147, 7.392, 21.883], [3.337, 7.488, 19.747], [1.58, 4.64, 16.599], [1.353, 0.907, 20.2], [8.485, 10.287, 18.489], [3.2, 2.09, 19.739], [6.654, 10.119, 22.088], [8.406, 9.796, 23.899], [6.562, 2.197, 19.613], [3.154, 4.863, 22.089], [9.153, 0.88, 14.667], [8.912, 6.958, 16.26], [10.15, 10.118, 22.077], [10.098, 3.783, 18.268], [3.148, 2.142, 21.893], [10.28, 9.089, 18.587], [4.904, 0.733, 22.379], [10.153, 8.645, 23.467], [1.401, 0.73, 22.366], [10.142, 2.146, 21.887], [6.753, 3.674, 18.036], [1.295, 6.532, 20.145], [6.773, 10.05, 14.905], [8.402, 2.104, 23.85], [4.904, 5.981, 22.377], [4.688, 3.396, 19.358], [3.155, 8.644, 23.471], [6.664, 7.397, 21.892], [3.157, 7.39, 21.888], [3.155, 10.115, 22.08], [4.898, 4.542, 23.909], [1.364, 10.35, 16.256], [4.991, 6.121, 20.254], [1.403, 7.348, 23.836], [8.477, 0.916, 20.238], [1.25, 5.062, 18.422], [8.361, 4.817, 18.522], [8.413, 7.353, 23.849], [6.652, 4.869, 22.095], [7.452, 3.746, 12.963], [8.401, 0.737, 22.372], [1.402, 5.976, 22.37], [6.544, 7.558, 19.824], [4.896, 2.099, 23.854], [4.913, 1.052, 20.295], [4.908, 7.349, 23.847], [8.403, 4.547, 23.906], [10.152, 4.863, 22.085], [8.453, 6.151, 20.233], [6.658, 8.646, 23.477], [10.149, 3.393, 23.476], [1.404, 9.79, 23.891], [6.646, 3.654, 15.504], [3.542, 5.975, 11.739], [3.813, 10.5, 15.767], [0.354, 7.277, 9.742], [10.071, 1.122, 18.132], [0.879, 2.352, 16.122], [8.572, 9.455, 13.001], [3.21, 5.996, 18.344], [3.089, 6.486, 15.584], [0.356, 9.474, 14.308], [9.573, 5.082, 13.194], [7.897, 8.838, 16.997], [2.877, 2.052, 14.649], [6.904, 0.935, 18.131], [4.974, 8.634, 19.624], [5.1, 2.847, 13.386]]}, "structure_after_r2SCAN": {"cell_angstrom": [10.5, 10.5, 29.0], "elements": "Si O Si O O O O O O Si O O O O Si Si O Si O Si O O O O Si O Si Si O O Si O O Si Si Si O O O Si O Si O O O Si Si Si Si O O O O O O O O O O O Si Si O O Si O O Si O O O O O O O Hf Hf O O Hf O O O Hf O O Hf O Hf O O Hf O Hf O O Hf Hf O O Hf O O Hf O O O O Hf Hf Hf O O O O O Hf O Hf O O O O O O O O Hf Hf O O O Hf Hf Hf O O O O O O Hf Hf O Sr Sr Sr Sr O Sr O O Ba Sr Ba O O O O O", "tags": "0001010000110101000111100111100111110110010100100001100100011101111000111121211111212121212121111122121121212222111221222221121112212212122212221111111111111111", "positions_angstrom": [[9.522, 5.212, 6.314], [1.116, 10.161, 7.524], [8.882, 2.516, 6.307], [1.782, 10.374, 12.196], [2.77, 6.05, 5.481], [10.262, 6.701, 14.87], [8.828, 3.955, 5.53], [6.67, 3.954, 8.88], [2.35, 8.626, 5.599], [1.227, 9.735, 5.934], [2.793, 8.531, 13.806], [7.345, 6.977, 14.847], [7.623, 1.512, 6.04], [4.584, 8.233, 9.986], [9.323, 7.994, 6.253], [3.311, 4.517, 9.059], [2.025, 3.406, 5.219], [4.542, 7.228, 8.764], [2.175, 1.933, 7.269], [1.895, 1.257, 11.333], [0.427, 2.048, 11.334], [0.289, 1.669, 8.878], [2.97, 2.254, 11.941], [5.944, 7.46, 7.945], [6.15, 8.318, 6.565], [4.376, 9.62, 11.985], [8.283, 8.227, 11.653], [7.988, 10.355, 9.68], [2.425, 0.738, 9.833], [8.635, 5.38, 7.681], [1.447, 2.0, 5.812], [6.418, 10.172, 10.147], [6.062, 2.32, 10.857], [7.967, -0.078, 13.829], [6.676, 8.262, 15.614], [3.458, 2.743, 13.457], [1.71, 0.561, 5.091], [4.185, 3.176, 9.334], [6.634, 8.082, 11.639], [3.375, 7.465, 6.049], [9.518, 6.581, 5.471], [9.876, 2.224, 10.065], [7.717, 8.217, 6.146], [4.425, 5.741, 9.377], [3.365, 7.484, 7.675], [2.111, 4.739, 6.195], [2.818, 9.057, 12.289], [8.258, 4.146, 8.656], [6.875, 0.624, 7.206], [3.033, 4.495, 7.49], [9.944, 7.774, 7.759], [5.147, 8.136, 15.997], [3.216, 4.342, 13.491], [5.924, 9.937, 6.658], [8.842, 2.826, 7.904], [8.614, 1.224, 10.289], [4.935, 7.755, 5.594], [0.576, 4.932, 6.693], [10.242, 9.147, 5.565], [8.754, 9.069, 10.302], [6.448, 2.293, 12.436], [5.72, 2.688, 9.326], [5.98, 1.523, 8.198], [9.148, 6.898, 11.608], [5.533, 9.098, 10.975], [9.231, 3.801, 10.022], [6.729, 5.753, 18.088], [1.67, 0.915, 8.422], [10.326, 1.927, 5.935], [8.086, 10.448, 8.051], [2.11, 4.905, 10.022], [2.218, 7.915, 11.321], [8.298, 2.822, 19.845], [2.896, 0.653, 17.843], [1.357, 3.945, 23.756], [1.361, 9.774, 18.052], [8.362, 5.39, 22.225], [7.081, 0.831, 12.805], [8.111, 8.167, 19.656], [9.906, 7.003, 19.66], [4.836, 4.342, 16.244], [8.457, 4.544, 16.146], [6.605, 1.555, 21.75], [10.122, 1.795, 19.612], [1.351, 1.502, 23.693], [1.589, 2.895, 19.472], [3.106, 2.798, 23.332], [9.902, 5.859, 17.969], [6.607, 2.804, 23.336], [2.382, 8.132, 18.382], [4.86, 9.196, 23.752], [5.07, 4.458, 18.133], [10.104, 6.797, 21.734], [3.272, 6.903, 19.601], [1.484, 4.175, 16.425], [1.319, 0.315, 20.04], [8.461, 9.736, 18.359], [3.175, 1.494, 19.604], [6.61, 9.524, 21.939], [8.363, 9.202, 23.75], [6.523, 1.622, 19.476], [3.11, 4.268, 21.94], [9.174, 0.627, 14.59], [8.858, 6.467, 16.133], [10.107, 9.524, 21.928], [10.048, 3.231, 18.114], [3.105, 1.547, 21.744], [10.246, 8.544, 18.464], [4.86, 0.139, 22.23], [10.11, 8.051, 23.318], [1.358, 0.136, 22.217], [10.099, 1.551, 21.738], [6.721, 3.121, 17.917], [1.241, 5.942, 19.995], [6.849, 9.696, 14.779], [8.358, 1.509, 23.702], [4.86, 5.387, 22.229], [4.648, 2.804, 19.219], [3.112, 8.05, 23.322], [6.62, 6.803, 21.743], [3.114, 6.796, 21.74], [3.112, 9.52, 21.932], [4.854, 3.948, 23.76], [1.33, 9.885, 16.1], [4.946, 5.542, 20.105], [1.36, 6.754, 23.688], [8.447, 0.34, 20.094], [1.196, 4.506, 18.26], [8.322, 4.268, 18.393], [8.37, 6.759, 23.7], [6.609, 4.275, 21.946], [7.427, 3.443, 12.951], [8.358, 0.143, 22.224], [1.359, 5.382, 22.221], [6.487, 6.988, 19.684], [4.853, 1.505, 23.706], [4.889, 0.465, 20.152], [4.865, 6.755, 23.698], [8.359, 3.953, 23.757], [10.109, 4.269, 21.936], [8.412, 5.583, 20.087], [6.615, 8.052, 23.328], [10.106, 2.799, 23.328], [1.361, 9.196, 23.743], [6.651, 3.134, 15.42], [3.51, 5.914, 11.778], [3.779, 10.161, 15.606], [0.397, 7.132, 9.689], [10.045, 0.572, 17.978], [0.664, 1.88, 15.917], [8.65, 9.2, 12.916], [3.17, 5.409, 18.216], [3.108, 6.081, 15.574], [0.339, 8.997, 14.193], [9.478, 4.836, 13.023], [7.867, 8.344, 16.83], [2.798, 1.801, 14.566], [6.879, 0.386, 17.985], [4.907, 8.038, 19.444], [5.105, 2.417, 13.393]]}, "run_times": ["melt and quench of 2 cells with the learned potential PET-MAD, 64 runs (160 atoms): 2,636 to 7,212 s each on 4 vCPUs (AMD EPYC, Intel Xeon).", "r²SCAN relaxation, 127 runs (160 atoms): 93 to 1,221 s each on 16 vCPUs (AMD EPYC, Intel Xeon).", "HSE06 single point, 4 runs (160 atoms): 686 to 1,504 s each on 16 vCPUs (AMD EPYC, Intel Xeon)."]}